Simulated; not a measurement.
{"formula": "Hf6Fe5Rh", "space_group": "Immm", "property": "orbital make-up of the electronic states", "method": {"name": "r²SCAN, with Löwdin's projections of the states", "program": "our DFT code", "known_error": "In our tests on 61 crystals, our DFT code and VASP agreed within 0.05 eV on a centre and 1 point on a share nine times in ten, but another choice of orbitals often changes a share by 10 to 60% of itself, and typically moves a centre by 0.1 eV, or by 0.3 for an early metal's d and 0.7 for a metal's p."}, "notes": ["Our DFT code projects the states on free atoms' orbitals, made orthogonal by Löwdin's method, and our own script averages over energy, so counts and shares are approximate.", "A shell's centre is the mean energy of the middle 80% of its filled states, over all its element's atoms, and its marks are the means around their 10% and 90% points. Its count includes its share of the bonds, so a formally empty shell has one too.", "Energies are from the Fermi level, and states are counted down to −12 eV, or −17 for Hf 5d. A shell may have gaps between its marks, so its centre is a mean and needn't be a level. Weight in a distant band can pull a mark far out, and the centre too.", "Densities of states are of both spins, and are converged to about 5%, except beside narrow peaks and in dips. Those at the Fermi level are averaged over about 0.1 eV, so beside a steep edge they take in its tail.", "The rest of the states lies in shells that aren't named, such as most elements' outer s, or in no orbital, as between the atoms. Most metals' empty p shells aren't projected on, so their neighbours' counts and shares take in part of that weight.", "These states are calculated without spin–orbit coupling, which would split Hf 5d.", "The remaining notes are on the crystal's structure and ground state.", "r²SCAN puts the magnetic metals Cr, Fe and Co too low in energy beside many of their compounds, so one that has been made can seem unstable, most of all where that element is among its competing phases.", "r²SCAN can give a metal moments that are too large, or that the real one lacks, and can choose the wrong order."], "values": {"filled_shells": {"Hf 5d": {"electrons_per_atom": 3.1, "centre_eV": -2.45, "lower_mark_eV": -4.4, "upper_mark_eV": -0.9}, "Fe 3d": {"electrons_per_atom": 6.9, "centre_eV": -1.61, "lower_mark_eV": -3.1, "upper_mark_eV": -0.7}, "Rh 4d": {"electrons_per_atom": 8.2, "centre_eV": -3.47, "lower_mark_eV": -4.5, "upper_mark_eV": -1.8}}, "states_at_the_fermi_level_per_eV_per_atom": 0.41, "mean_states_per_eV_per_atom_in_ranges_from_the_fermi_level": {"−1.5 to 0 eV": 1.4, "−0.3 to 0 eV": 0.39, "0 to 0.3 eV": 0.36, "0 to 1.5 eV": 0.7}, "shares_at_the_fermi_level_percent": {"Fe 3d": 38, "Hf 5d": 37, "Rh 4d": 5, "the rest": 20}, "states_at_the_fermi_level_per_eV_per_atom_of_its_element": {"Hf 5d": 0.31, "Fe 3d": 0.37, "Rh 4d": 0.25}}, "structure": {"cell": {"a": 4.486, "b": 6.289, "c": 13.45}, "sites": [["Hf", "4g", 0, 0.2434, 0], ["Hf", "8l", 0, 0.2534, 0.3308], ["Fe", "2b", 0, 0.5, 0.5], ["Fe", "4i", 0, 0, 0.1663], ["Fe", "4j", 0.5, 0, 0.3339], ["Rh", "2c", 0.5, 0.5, 0]], "relaxed_in": "r²SCAN", "starting_structure": "a calculated one from the Alexandria database"}, "ground_state": {"method": "r²SCAN", "program": "our DFT code", "energy_above_hull_meV_per_atom": 46, "magnetic_order": "antiferromagnetic"}, "notes_on_the_results": {"notes": ["Within 1.5 eV of the Fermi level the density of states, per eV and atom and averaged over about 0.1 eV, is highest (2.43) at −1.35 eV. It stays above half of that from −2.33 to −0.58 eV, which reaches beyond those 1.5 eV. Within 1.5 eV of the Fermi level it is lowest (0.32) at +0.15 eV."]}, "run_times": {"this_property": ["Our DFT code, r²SCAN single point with density of states (24 atoms, 144 k-points, 825-point k-mesh for the density of states, spin-polarised): 3.4 min on 16 vCPUs (AMD EPYC)."]}}